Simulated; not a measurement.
{"formula": "Ca2MnTaO6", "space_group": "P-1", "property": "refractive index and optical absorption", "method": {"name": "r²SCAN+U by independent particles, moved to HSE06's gap, without excitons, local fields, phonons or spin–orbit coupling", "program": "dft", "known_error": "We have no test on magnets, and in our tests on 54 other crystals with direct gaps over 1.2 eV, it missed the refractive index measured below the gap by 3% on average."}, "notes": ["In a magnet one shift for all transitions is crude, and those within an ion's own shell, which colour many such crystals, are missing.", "The onsets share the error of HSE06's gap. In our tests on 44 magnetic insulators of 3d metals, HSE06 missed the measured gap, mostly an edge of absorption, by 0.7 eV on average, and was usually too wide.", "The remaining notes are on the crystal's structure and ground state.", "In our tests on oxides, the gap in r²SCAN with a U missed measured ones by 0.5 eV on average, and was about as often too wide as too narrow.", "r²SCAN+U can choose the wrong magnetic order, or give one to a crystal that really has none."], "caution": "The crystal's structure or ground state is in some doubt; see the notes after the results.", "structure": {"cell": {"a": 5.494, "b": 5.646, "c": 7.575, "alpha": 89.64, "beta": 89.79, "gamma": 85.92}, "sites": [["Ca", "2i", -0.0003, 0.4499, 0.7515], ["Ca", "2i", 0.4838, 0.0511, 0.2501], ["Mn", "1a", 0, 0, 0], ["Mn", "1h", 0.5, 0.5, 0.5], ["Ta", "1b", 0, 0, 0.5], ["Ta", "1e", 0.5, 0.5, 0], ["O", "2i", 0.0893, 0.0281, 0.7539], ["O", "2i", 0.1833, 0.2791, 0.4501], ["O", "2i", 0.2172, 0.3146, 0.0436], ["O", "2i", 0.2955, 0.8009, 0.0449], ["O", "2i", 0.3033, 0.7937, 0.4541], ["O", "2i", 0.4137, 0.5292, 0.7455]], "relaxed_in": "r²SCAN+U (U = 1.7 eV on Mn)", "starting_structure": "a guess, made by putting other elements into another crystal's structure, and relaxing or resizing it with learned potentials"}, "values": {"refractive_index_at_long_wavelengths": 2.08, "electronic_permittivity": 4.31, "refractive_index_at_589_nm": 2.13, "refractive_index_at_589_nm_by_polarisation": {"at 43° from a": 2.06, "at 44° from b": 2.16, "at 16° from c": 2.18}, "birefringence_at_long_wavelengths": 0.097, "birefringence_at_589_nm": 0.121, "abbe_number": 23, "onset_of_direct_absorption_at_1_per_μm_eV": 3.19, "onset_above_band_gap_eV": 0.25, "onset_of_direct_absorption_at_10_per_μm_eV": 4.45, "direct_absorption_at_589_nm_per_μm": 0, "efficiency_of_an_ideal_solar_cell_0.5_μm_thick_by_direct_absorption_percent": 2.6}, "ground_state": {"method": "r²SCAN+U", "program": "dft", "energy_above_hull_meV_per_atom": 0, "magnetic_order": "antiferromagnetic"}, "notes_on_the_results": {"notes": ["Every transition is moved up by 1.48 eV, which makes the least direct gap 3.00 eV, as in HSE06. The band gap in HSE06 is 2.93 eV, and without phonons nothing is absorbed between the two.", "The transition across r²SCAN+U's least direct gap is forbidden or nearly so: its Kane energy 2|p|²/m is under 0.01 eV. No transition at that point up to 3.0 eV higher has a mean Kane energy of 1 eV.", "Some polarisation reaches 1 per μm at 3.08 eV, and each has done so by 4.17 eV. But they don't all reach it at once until 4.51 eV.", "Up to 10 eV, the mean ε₂, smoothed by 0.1 eV, has peaks of 0.48 at 3.5 eV, 2.1 at 4.8 eV and 6.1 at 7.3 eV.", "Sunlight (AM1.5G) offers 2.2 mA/cm² above the band gap of 2.93 eV, of which a film 500 nm thick on a mirror, with no reflection at its front, absorbs 1.1 by direct transitions. With only the radiative loss of a perfect absorber with that gap, a film's efficiency would be 2.6%.", "The remaining notes are on the crystal's structure and ground state.", "In rougher runs, whose k-points may differ, another magnetic order lies only 1.3 meV per Mn above the one that is given, and has a gap in r²SCAN+U that is about 0.4 eV narrower."]}, "run_times": {"this_property": ["HSE06 single point with band energies (40 atoms, 18 k-points, bands at 9 k-points, spin-polarised): 1.7 min on 32 vCPUs (AMD EPYC).", "r²SCAN+U single point with independent-particle optics (40 atoms, 96 k-points, 48-point k-mesh for the optics, 355 bands, k·p interpolation between the k-points, spin-polarised): 6.2 min on 16 vCPUs (AMD EPYC).", "r²SCAN+U single point with independent-particle optics (40 atoms, 96 k-points, 1 k-point for the optics, 134 empty bands, spin-polarised): 3.3 min on 16 vCPUs (AMD EPYC).", "Together these used 3.4 vCPU-hours."]}}